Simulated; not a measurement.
{"formula": "RbFeSe2", "space_group": "C2/c", "property": "band gap", "method": {"name": "HSE06, without phonons or spin–orbit coupling", "program": "dft", "known_error": "In our tests on 44 magnetic insulators of 3d metals, HSE06 missed the measured gap, mostly an edge of absorption, by 0.7 eV on average, and was usually too wide."}, "notes": ["HSE06 can open a false gap in a magnetic chalcogenide, pnictide or intermetallic compound of V, Cr, Fe, Co or Ni that is really a metal, or make a real gap far too wide: in one of our tests three times the measured one.", "Coordinates of k are in the reciprocal axes of the conventional cell.", "The remaining notes are on the crystal's structure and ground state.", "r²SCAN+rVV10 can choose the wrong magnetic order, or give one to a crystal that really has none."], "values": {"band_gap_eV": 2.05, "gap_type": "indirect", "valence_top_at": "zone-boundary point k = (0, 0, 0.5)", "conduction_bottom_at": "zone-boundary point k = (0.5, 0.5, 0)", "least_direct_gap_eV": 2.31, "least_direct_gap_at": "zone-boundary point k = (0, 0, 0.5)"}, "structure": {"cell": {"a": 7.384, "b": 11.986, "c": 5.688, "beta": 112.84}, "sites": [["Rb", "4e", 0, 0.141, 0.25], ["Fe", "4e", 0, 0.5025, 0.25], ["Se", "8f", 0.1962, 0.3893, 0.1027]], "relaxed_in": "r²SCAN+rVV10", "starting_structure": "a calculated one from the Materials Project"}, "ground_state": {"method": "r²SCAN+rVV10", "program": "dft", "energy_above_hull_meV_per_atom": 0, "band_gap_eV": 1.09, "magnetic_order": "antiferromagnetic"}, "run_times": {"this_property": ["HSE06 single point with band energies (8 atoms, 36 k-points, bands at 5 k-points, spin-polarised): 56 s on 16 vCPUs (AMD EPYC)."]}}